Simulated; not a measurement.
{"formula": "Ba3Tb2O5Cl2", "space_group": "I4/mmm", "property": "electronic permittivity and Born charges", "method": {"name": "HSE06 perturbation theory, with the ions held, on the structure from r²SCAN", "program": "our DFT code", "known_error": "In our tests of HSE06 on 19 crystals without moments, the electronic permittivity was typically 2% from the measured one, and at worst 35% too low, but no tested crystal had 4f in the core."}, "notes": ["The indices and the reflectance, at normal incidence, hold well below the gap and above the vibrations, and the polarisability is by Clausius and Mossotti's relation. A single permittivity is a mean over directions, and the single index and the reflectance follow from the mean electronic permittivity. The principal indices are listed lowest first, and the birefringence is their spread.", "Tensors have x along a and y in the plane of a and b, and a Born tensor is that of the atom at its site's listed position, with a row for each direction of the field. An element's sites are numbered in the structure's order.", "The remaining notes are on the crystal's structure and ground state.", "Tb is calculated as trivalent, with its 4f electrons held in the core, so their moment and levels are left out. Its PAW file is pslibrary's, regenerated with an added f projector that was set by agreement with VASP.", "Tb's filled 4f level can really lie above the anions' bands, and narrow the gap greatly.", "The gap in r²SCAN is usually too narrow, unless a real 4f level lies inside it."], "caution": "Some of these results are doubtful; see the notes after them.", "values": {"electronic_permittivity": 3.49, "refractive_index": 1.87, "principal_refractive_indices": [1.858, 1.875, 1.875], "birefringence": 0.016, "reflectance_below_the_gap": 0.092, "electronic_polarisability_Å3_per_formula_unit": 26.7, "electronic_permittivity_tensor": [[3.51, 0, 0], [0, 3.51, 0], [0, 0, 3.45]], "born_charges_e": [{"site": "Ba1", "mean": 2.64, "tensor": [[2.7, 0, 0], [0, 2.7, 0], [0, 0, 2.52]]}, {"site": "Ba2", "mean": 2.62, "tensor": [[2.64, 0, 0], [0, 2.64, 0], [0, 0, 2.59]]}, {"site": "Tb", "mean": 3.7, "tensor": [[3.94, 0, 0], [0, 3.94, 0], [0, 0, 3.21]]}, {"site": "O1", "mean": -2.38, "tensor": [[-1.81, 0, 0], [0, -1.81, 0], [0, 0, -3.5]]}, {"site": "O2", "mean": -2.55, "tensor": [[-3.52, 0, 0], [0, -2.3, 0], [0, 0, -1.82]]}, {"site": "Cl", "mean": -1.36, "tensor": [[-1.21, 0, 0], [0, -1.21, 0], [0, 0, -1.66]]}]}, "structure": {"cell": {"a": 4.444, "c": 24.975}, "sites": [["Ba", "2a", 0, 0, 0], ["Ba", "4e", 0, 0, 0.162], ["Tb", "4e", 0, 0, 0.4141], ["O", "2b", 0, 0, 0.5], ["O", "8g", 0, 0.5, 0.0975], ["Cl", "4e", 0, 0, 0.2944]], "relaxed_in": "r²SCAN", "starting_structure": "a calculated one from the Open Quantum Materials Database"}, "ground_state": {"method": "r²SCAN", "program": "our DFT code", "energy_above_hull_meV_per_atom": 6, "magnetic_order_without_4f_moments": "none"}, "notes_on_the_results": {"notes": ["The structure's stability wasn't tested in HSE06. In r²SCAN a vibration at Γ is imaginary, at 57i cm⁻¹."]}, "run_times": {"this_property": ["Our DFT code, HSE06 single point (12 atoms, 25 k-points): 23 s on 16 vCPUs (Intel Xeon).", "Our DFT code, HSE06 DFPT permittivity and Born charges with their ground state (12 atoms, 25 k-points): 3.2 min on 16 vCPUs (Intel Xeon).", "Together these used 57 vCPU-minutes."]}}